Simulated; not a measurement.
{"material": "amorphous Zn₆₃Ga₃₇ oxide", "nominal_atomic_percent": {"Ga": 16.93, "O": 54.23, "Zn": 28.83}, "how_its_cells_were_made": "The learned potential PET-MAD-S 1.6 cooled 6 melts of about 99 atoms (starting temperature 2800 to 3400 K) at 62 to 74 K/ps, with its pressure corrected to DFT's, to 45% of their starting temperature, and then to 300 K in a few ps. VASP, in r²SCAN+rVV10 without spin, then relaxed each glass's atoms and volume at 0 K. Springs kept the hot anions from pairing. So fast a quench leaves more disorder than a real glass has, and the composition may really crystallise or unmix.", "cells": 6, "density": {"method": "The volume that VASP's r²SCAN+rVV10 gave after the learned potential's quench.", "known_error": "It was 4% from the measured density (root mean square) in 45 oxide glasses and dense films.", "g_per_cm3": 5.29}, "thermal_conductivity": {"method": "Calculated by the harmonic theory of Allen and Feldman, in r²SCAN+rVV10 without spin, by our plane-wave PAW DFT code. That relaxed each cell's atoms again at its volume, to 0.003 eV/Å, and found its force constants by perturbation theory, at 500 eV and Γ. They were interpolated to 4×4×4 wavevectors, with the long-ranged forces of the Born charges. A mode's diffusivity sums its couplings to the others by the heat flux, and we gave that sum's delta function a Gaussian's standard deviation of 0.93 to 1 meV, which is four spacings of the lower half of the modes. The modes have Bose–Einstein statistics, and the structure is frozen at every temperature. Anharmonicity, the long free paths of sound waves, any electrons' heat and a film's interfaces are left out.", "known_error": "It usually reads low, and it failed its check on films. For about 55 bulk oxide glasses at room temperature, it gave a median 0.8 of the measured value, and 0.65 to 1.1 for eight in ten. About a quarter of those were measured as diffusivities, which we multiplied by our own heat capacities. For 19 oxide and nitride films the median was 0.8 too, but that range was 0.5 to 1.6, and it predicted the changes between one laboratory's films no better than assuming none. In–Zn and In–Ga–Zn oxides read 0.45 to 0.75, and no oxide of Hf or Zr could be checked. Other temperatures are nearly unchecked, and the cold values can be much lower still, as Si₃N₄'s was at 100 K.", "numerical_tests": "In tests on three to fourteen oxide cells each, other k-points, a higher cutoff or HSE06 moved the value at 300 K by under 2%. Twice the atoms moved Al₂O₃'s by 2%, and SiO₂'s by −1 ± 8%. VASP's force constants, with our own sum, agreed within 3% in two cells.", "at_300_k_w_per_m_k": 0.768, "its_standard_error_over_the_cells": 0.01, "by_cell_at_300_k_w_per_m_k": {"1": 0.791, "2": 0.8, "3": 0.778, "4": 0.718, "5": 0.734, "6": 0.789}, "thermal_diffusivity_at_300_k_mm2_per_s": 0.294, "by_temperature_w_per_m_k": {"100 K": 0.47, "150 K": 0.595, "200 K": 0.676, "250 K": 0.73, "300 K": 0.768, "400 K": 0.814, "500 K": 0.839, "600 K": 0.854}}, "minimum_thermal_conductivity": {"method": "Cahill and Pohl's formula, for comparison, with the speeds of sound from Voigt's averages of VASP's r²SCAN+rVV10 elastic constants. For those a learned potential proposed how the ions follow a strain.", "known_error": "For about 75 oxides and nitrides, the value at 300 K was a median 1.0 times the measured one, and 0.7 to 1.6 for eight in ten. Such cells' Young's moduli average about a fifth under the measured ones, so the speeds are probably a tenth low.", "longitudinal_and_transverse_speeds_km_per_s": [4.97, 2.53], "at_300_k_w_per_m_k": 0.93, "at_high_temperature_w_per_m_k": 1.0}, "thermodynamics": {"method": "Our harmonic sums over the same r²SCAN+rVV10 modes of our DFT code, at constant volume.", "known_error": "They weren't checked against measurements. They leave out anharmonicity, expansion, the glass transition and the configurational entropy.", "heat_capacity_j_per_g_k": {"100 K": 0.23, "150 K": 0.326, "200 K": 0.399, "250 K": 0.454, "300 K": 0.494, "400 K": 0.544, "500 K": 0.573, "600 K": 0.59}, "vibrational_entropy_at_300_k_j_per_k_and_mole_of_atoms": 22.1, "zero_point_energy_mev_per_atom": 63.1}, "vibrations": {"method": "Our sums over the same harmonic r²SCAN+rVV10 modes and Allen–Feldman diffusivities of our DFT code, with the cells pooled. A participation ratio is 1 where all atoms share a mode's energy equally.", "known_error": "They weren't checked against measurements. In four cells of various glasses, VASP's wavenumbers agreed within about 5 cm⁻¹ (root mean square). So small a cell describes the lowest band poorly, and overstates a localised mode's participation ratio.", "columns": ["per cent of the modes", "their mean diffusivity in mm²/s", "per cent of the conductivity at 300 K", "their mean participation ratio at Γ", "per cent of the infrared intensity at Γ, by the Born charges of every cell"], "by_wavenumber_per_cm": {"0 to 50": [1.8, 0.86, 6.9, 0.21, 0.2], "50 to 100": [10.1, 0.446, 19.5, 0.32, 1.1], "100 to 150": [13.3, 0.398, 22.4, 0.36, 2.2], "150 to 200": [10.1, 0.362, 15.0, 0.4, 3.6], "200 to 250": [8.1, 0.295, 9.5, 0.41, 4.4], "250 to 300": [7.2, 0.215, 5.9, 0.36, 4.6], "300 to 350": [6.3, 0.162, 3.7, 0.3, 7.4], "350 to 400": [5.4, 0.157, 2.9, 0.22, 11.4], "400 to 450": [4.6, 0.17, 2.4, 0.18, 12.8], "450 to 500": [5.3, 0.175, 2.7, 0.19, 15.0], "500 to 550": [5.8, 0.189, 2.9, 0.21, 11.1], "550 to 600": [6.0, 0.165, 2.4, 0.19, 8.1], "600 to 650": [5.5, 0.154, 1.8, 0.17, 7.6], "650 to 700": [4.9, 0.136, 1.3, 0.13, 5.2], "700 to 750": [3.3, 0.102, 0.6, 0.09, 3.3], "750 to 800": [1.7, 0.04, 0.1, 0.04, 1.5], "800 to 850": [0.3, 0.011, 0.0, 0.02, 0.2], "850 to 900": [0.2, 0.009, 0.0, 0.01, 0.3]}}, "dielectric_response": {"method": "Perturbation theory in r²SCAN+rVV10 by our DFT code, on a shifted 2×2×2 mesh, with the ions' part from the harmonic modes at Γ. One soft mode can dominate that part in a cell, so these are medians over every cell.", "known_error": "These weren't themselves checked against measurements. In 356 oxide cells both constants were a median 2% above those of a method in VASP, whose static constant erred by about 25% against measured oxides. That one was 1.6 to 1.8 times too high for five of nine films with much La or Zr, and only 0.4 to 0.6 of the four highest measured constants, those of Nb₂O₅, SrTa₂O₆, LaLuO₃ and a bismuth borate.", "electronic_dielectric_constant": 3.84, "static_dielectric_constant": 11.6, "mean_born_charges_e": {"Ga": 2.83, "O": -1.99, "Zn": 2.08}}, "run_times": ["r²SCAN+rVV10 relaxation, perturbation theory with a field and Allen–Feldman sums in our DFT code, 6 runs (96 to 103 atoms): 505 to 638 s each on 16 vCPUs (AMD EPYC)."]}